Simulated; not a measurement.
{"material": "amorphous Al₃₇Si₃₃B₃₀ oxynitride with 24% N", "nominal_atomic_percent": {"Al": 14.88, "B": 12.06, "N": 14.35, "O": 45.44, "Si": 13.27}, "how_its_cells_were_made": "The learned potential PET-MAD-S 1.6 cooled 6 melts of about 99 atoms (starting temperature 3900 to 4300 K) at 110 to 120 K/ps, with its pressure corrected to DFT's, to 45% of their starting temperature, and then to 300 K in a few ps. VASP, in r²SCAN+rVV10 without spin, then relaxed each glass's atoms and volume at 0 K. Springs kept the hot anions from pairing. So fast a quench leaves more disorder than a real glass has, and the composition may really crystallise or unmix.", "caution": "Some of these results are doubtful; see the notes after them.", "cell": "Number 2 of 6. One cell's values scatter about the glass's.", "atoms_in_the_cell": {"Al": 15, "B": 11, "N": 14, "O": 44, "Si": 13}, "structure": {"method": "A learned potential's quench, last relaxed in r²SCAN+rVV10 by our DFT code.", "cubic_cell_side_angstrom": 10.344, "positions_angstrom": {"Al": [[9.27, 4.93, 9.54], [6.74, 10.08, 1.02], [4.5, 1.73, 0.66], [1.96, 4.04, 0.4], [5.64, 2.19, 7.04], [9.74, 5.76, 6.23], [9.91, 5.89, 1.55], [6.47, 6.9, 4.91], [5.13, 2.71, 3.79], [5.29, 4.81, 6.72], [9.13, 8.2, 9.86], [2.13, 9.09, 4.61], [5.2, 0.03, 3.2], [6.19, 4.86, 2.63], [7.3, 2.72, 1.06]], "B": [[8.64, 5.37, 3.54], [0.56, 9.8, 2.8], [8.33, 0.81, 7.27], [1.09, 1.36, 1.13], [1.82, 7.68, 2.06], [4.22, 3.79, 9.22], [6.78, 5.27, 10.3], [2.17, 2.7, 5.1], [4.24, 8.37, 1.6], [9.2, 0.45, 0.58], [3.25, 4.88, 3.0]], "N": [[9.5, 9.7, 3.51], [9.16, 1.74, 4.24], [4.2, 0.89, 7.05], [9.37, 4.8, 4.71], [3.69, 5.65, 6.67], [9.4, 7.51, 5.62], [8.89, 5.38, 7.82], [2.91, 4.36, 9.09], [8.43, 9.65, 0.47], [8.86, 10.17, 6.29], [0.14, 0.93, 0.14], [8.25, 8.06, 8.17], [5.24, 9.21, 1.67], [1.49, 8.76, 2.94]], "O": [[6.58, 6.0, 9.16], [7.15, 5.63, 3.86], [8.84, 4.67, 2.34], [6.15, 5.6, 1.09], [5.55, 1.09, 4.69], [1.06, 6.75, 1.59], [1.64, 0.89, 8.17], [4.65, 3.36, 0.08], [7.16, 1.44, 7.23], [6.55, 6.2, 6.6], [1.05, 5.04, 7.02], [8.98, 6.53, 0.14], [2.68, 4.65, 1.85], [2.67, 5.56, 4.05], [2.91, 9.1, 8.42], [7.26, 8.32, 4.3], [9.17, 0.99, 8.35], [4.8, 6.96, 4.59], [1.93, 6.78, 8.62], [6.32, 1.36, 0.42], [1.15, 3.03, 4.27], [0.42, 3.01, 8.68], [2.17, 2.86, 6.46], [3.84, 0.77, 9.74], [5.15, 3.64, 8.11], [5.58, 3.41, 5.65], [0.52, 8.58, 9.86], [2.38, 7.68, 5.53], [7.66, 4.11, 10.25], [1.12, 0.11, 5.18], [9.96, 2.85, 6.32], [2.02, 2.29, 0.87], [4.52, 1.5, 2.42], [3.76, 9.85, 4.45], [4.58, 4.38, 3.27], [8.68, 1.54, 1.55], [0.89, 0.7, 2.35], [9.15, 6.84, 3.07], [3.34, 2.12, 4.63], [0.26, 4.61, 0.31], [0.51, 8.71, 7.37], [6.61, 3.13, 2.63], [7.0, 0.22, 2.81], [3.24, 7.58, 1.65]], "Si": [[8.48, 0.79, 3.04], [0.84, 3.41, 7.18], [9.89, 3.23, 4.7], [9.88, 0.35, 5.05], [9.29, 8.6, 6.93], [0.29, 1.37, 8.89], [3.19, 0.36, 8.35], [2.53, 5.5, 7.88], [7.6, 6.47, 7.94], [3.38, 6.48, 5.22], [8.85, 8.06, 4.1], [4.08, 0.81, 5.4], [1.48, 8.33, 8.61]]}}, "density": {"method": "The volume that VASP's r²SCAN+rVV10 gave after the learned potential's quench.", "known_error": "It was 4% from the measured density (root mean square) in 45 oxide glasses and dense films.", "g_per_cm3": 2.68}, "thermal_conductivity": {"method": "Calculated by the harmonic theory of Allen and Feldman, in r²SCAN+rVV10 without spin, by our plane-wave PAW DFT code. That relaxed the cell's atoms again at its volume, to 0.003 eV/Å, and found its force constants by perturbation theory, at 500 eV and Γ. They were interpolated to 4×4×4 wavevectors, with the long-ranged forces of the Born charges. A mode's diffusivity sums its couplings to the others by the heat flux, and we gave that sum's delta function a Gaussian's standard deviation of 1.7 meV, which is four spacings of the lower half of the modes. The modes have Bose–Einstein statistics, and the structure is frozen at every temperature. Anharmonicity, the long free paths of sound waves, any electrons' heat and a film's interfaces are left out.", "known_error": "It usually reads low, and it failed its check on films. For about 55 bulk oxide glasses at room temperature, it gave a median 0.8 of the measured value, and 0.65 to 1.1 for eight in ten. About a quarter of those were measured as diffusivities, which we multiplied by our own heat capacities. For 19 oxide and nitride films the median was 0.8 too, but that range was 0.5 to 1.6, and it predicted the changes between one laboratory's films no better than assuming none. In–Zn and In–Ga–Zn oxides read 0.45 to 0.75, and no oxide of Hf or Zr could be checked. Other temperatures are nearly unchecked, and the cold values can be much lower still, as Si₃N₄'s was at 100 K.", "at_300_k_w_per_m_k": 1.07, "along_x_y_and_z_at_300_k_w_per_m_k": [1.06, 1.01, 1.15], "by_temperature_w_per_m_k": {"100 K": 0.45, "150 K": 0.681, "200 K": 0.853, "250 K": 0.979, "300 K": 1.07, "400 K": 1.2, "500 K": 1.27, "600 K": 1.32}}, "dielectric_response": {"method": "Perturbation theory in r²SCAN+rVV10 by our DFT code, on a shifted 2×2×2 mesh, with the ions' part from the harmonic modes at Γ. One soft mode can dominate that part in a cell.", "known_error": "These weren't themselves checked against measurements. In 356 oxide cells both constants were a median 2% above those of a method in VASP, whose static constant erred by about 25% against measured oxides. That one was 1.6 to 1.8 times too high for five of nine films with much La or Zr, and only 0.4 to 0.6 of the four highest measured constants, those of Nb₂O₅, SrTa₂O₆, LaLuO₃ and a bismuth borate.", "electronic_dielectric_constant": 2.84, "static_dielectric_constant": 6.34, "mean_born_charges_e": {"Al": 2.81, "B": 2.23, "N": -2.06, "O": -1.78, "Si": 3.14}}, "notes_on_the_results": {"caution": ["In this cell, as last relaxed in r²SCAN+rVV10 by our DFT code, boron has only two neighbours within 2 Å at 1 of 11 sites. The learned potential's fast quench often leaves such atoms, which a real glass needn't have. In r²SCAN+rVV10, cells with them typically have a harmonic mode at 1,800 to 2,100 cm⁻¹, which cells without them lack."]}, "run_times": ["r²SCAN+rVV10 relaxation, perturbation theory with a field and Allen–Feldman sums in our DFT code (97 atoms): 417 s on 16 vCPUs (AMD EPYC)."]}